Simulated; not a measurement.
{"formula": "Ba4Ir3O10", "space_group": "P2_1/c", "property": "Bader charges", "method": {"name": "r²SCAN, with Bader's analysis of the density", "program": "our DFT code", "known_error": "In our tests on over 100 crystals, our DFT code's and VASP's mean charges of an element differed by 0.01 e in the median, and by about 0.3 e at most, in perchlorates, where our DFT code's match a calculation with all the electrons."}, "notes": ["Sites are numbered by element in the order of the structure's list, and are given only where an element's atoms differ by 0.05 e or more.", "A Bader charge is not an oxidation state: in a salt it's usually smaller, and in an alloy it also counts how the atoms share the space.", "Our own script averages the atoms' charges, and gives any maximum of the density on a bond between two like atoms of a non-metal or metalloid to those atoms.", "Electrons between the atoms, as in an electride, count as an atom's unless the density has a maximum there.", "The values leave out spin–orbit coupling.", "The remaining notes are on the crystal's structure and ground state.", "Without a U, r²SCAN can turn an insulating oxide or halide with moments into a metal.", "r²SCAN can give a metal moments that are too large, or that the real one lacks, and can choose the wrong order."], "caution": "The crystal's structure or ground state is in some doubt; see the notes after the results.", "values": {"mean_charges_e": {"Ba": 1.61, "Ir": 1.63, "O": -1.13}, "charges_of_unlike_sites_e": {"Ir1": 1.54, "Ir2": 1.68, "O1": -1.16, "O2": -1.11, "O3": -1.11, "O4": -1.1, "O5": -1.18}, "mean_basin_volumes_Å3": {"Ba": 22.9, "Ir": 11.9, "O": 12.8}}, "structure": {"cell": {"a": 7.274, "b": 13.117, "c": 5.786, "beta": 112.56}, "sites": [["Ba", "4e", 0.0833, 0.1374, 0.5354], ["Ba", "4e", 0.4843, 0.1103, 0.2381], ["Ir", "2a", 0, 0, 0], ["Ir", "4e", 0.2412, 0.6499, 0.6332], ["O", "4e", 0.0741, 0.151, 0.0224], ["O", "4e", 0.2224, 0.5256, 0.8393], ["O", "4e", 0.2114, 0.5416, 0.3662], ["O", "4e", 0.2367, 0.7273, 0.9318], ["O", "4e", 0.4695, 0.1491, 0.7296]], "relaxed_in": "r²SCAN", "starting_structure": "a measured one from the Crystallography Open Database"}, "ground_state": {"method": "r²SCAN", "program": "our DFT code", "energy_above_hull_meV_per_atom": 0, "magnetic_order": "ferromagnetic", "kind_of_order_is_decided_in_this_method": false}, "notes_on_the_results": {"notes": ["The remaining notes are on the crystal's structure and ground state.", "The magnetic order is undecided, since the lowest states are too close to rank with confidence.", "Spin–orbit coupling takes the ground state's density of states at the Fermi level from 0.24 to 0.36 per eV per atom.", "Spin–orbit coupling takes the ground state's largest spin moment from 0.21 to 0.08 μB."]}, "run_times": {"this_property": ["Our DFT code, r²SCAN single point with Bader charges (34 atoms, 192 k-points, spin-polarised): 3.4 min on 16 vCPUs (Intel Xeon)."]}}